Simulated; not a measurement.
{"formula": "C4H7KO6", "space_group": "Cc", "property": "effective masses", "method": {"name": "r²SCAN+rVV10 without spin–orbit coupling or phonons, as the bare bands' conductivity masses, averaged over each edge's carriers at 300 K", "program": "The DFT code and BoltzTraP2 26.3.1"}, "notes": ["A carrier's mass is the harmonic mean over directions.", "The distance to the next band is the least at one k-point, among the states within 0.1 eV of the edge.", "Values are capped at 50 mₑ. A heavier mass is only rough, and the interpolation's noise can make it far too light.", "Coordinates of k are in the reciprocal axes of the conventional cell.", "The remaining notes are on the crystal's structure and ground state.", "The gap in r²SCAN+rVV10 is typically 20 to 30% too narrow, by our tests."], "caution": "Some of these results are doubtful; see the notes after them.", "structure": {"cell": {"a": 10.377, "b": 10.303, "c": 7.541, "beta": 121.08}, "sites": [["K", "4a", 0.0027, 0.0634, 0.0018], ["H", "4a", 0.0326, 0.3095, 0.6596], ["H", "4a", 0.157, 0.4378, 0.6864], ["H", "4a", 0.1744, 0.3237, 0.2513], ["H", "4a", 0.2821, 0.0542, 0.7719], ["H", "4a", 0.3632, 0.2801, 0.7964], ["H", "4a", 0.3126, 0.104, 0.0829], ["H", "4a", 0.4237, 0.121, 0.325], ["C", "4a", 0.1488, 0.3436, 0.7464], ["C", "4a", 0.1865, 0.2313, 0.4896], ["C", "4a", 0.2026, 0.3565, 0.9753], ["C", "4a", 0.247, 0.2445, 0.7201], ["O", "4a", 0.1038, 0.142, 0.3868], ["O", "4a", 0.1055, 0.3313, 0.0279], ["O", "4a", 0.2263, 0.3273, 0.4145], ["O", "4a", 0.2367, 0.127, 0.8086], ["O", "4a", 0.3285, 0.082, 0.2189], ["O", "4a", 0.3352, 0.388, 0.0974]], "relaxed_in": "r²SCAN+rVV10", "starting_structure": "a measured one from the Crystallography Open Database"}, "values": {"electron_mass_mₑ": 4.0, "electron_masses_by_direction_mₑ": {"at 14° from c": 2.7, "along b": 4.0, "at 14° from the normal to the bc plane": 8.2}, "electron_density_of_states_mass_mₑ": 3.7, "effective_density_of_conduction_states_at_300_K_per_cm3": 1.8e+20, "conduction_bottom_at": "Γ", "distance_to_the_next_conduction_band_eV": 0.12, "hole_mass_mₑ": 12, "hole_masses_by_direction_mₑ": {"at 4° from c": 5.0, "at 4° from the normal to the bc plane": 22, "along b": "over 50"}, "hole_density_of_states_mass_mₑ": 19, "effective_density_of_valence_states_at_300_K_per_cm3": 2.1e+21, "valence_top_at": "near k = (0.42, 0, −0.6)", "distance_to_the_next_valence_band_eV": 0.0}, "ground_state": {"method": "r²SCAN+rVV10", "program": "dft", "energy_above_hull_meV_per_atom": 103, "magnetic_order": "none"}, "notes_on_the_results": {"notes": ["Holes, whose edge lies at a point near k = (0.42, 0, −0.6): 4.97 mₑ at 4° from c, 21.6 at 4° from the normal to the bc plane and 140 along b, with a harmonic mean of 11.8. Their density-of-states mass, with all bands and valleys, is 18.9 mₑ. At the edge's own wavevector, the next band lies 0.07 eV lower. Among the states within 0.1 eV of the edge, that vertical distance falls to zero.", "HSE06 puts the valence top at zone-boundary point k = (0.5, 0.5, −0.5), so the holes' masses may differ from these."], "on_the_method": {"known_error": "We have no test on bands as narrow as its electrons' and holes', whose masses depend strongly on the functional, and whose real carriers often hop as small polarons."}}, "run_times": {"this_property": ["r²SCAN+rVV10 single point with band energies, 6 runs (36 atoms, 32 k-points): from 8 s (bands at 1 k-point) to 56 s (bands at 320 k-points) on 16 vCPUs (AMD EPYC), summing to 3.6 min.", "BoltzTraP2, band interpolation and Boltzmann transport (36 atoms, 6 bands, 571 irreducible k-points): 5 s on 4 vCPUs (Intel Xeon).", "Together these used 58 vCPU-minutes."]}}